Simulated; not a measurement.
{"formula": "In", "space_group": "I4/mmm", "property": "dilute substitutional solute", "of": {"solute": "Ru"}, "method": {"name": "r²SCAN supercell, relaxed in a fixed cell and corrected for its strain", "program": "dft", "known_error": "In pure non-magnetic metals, plain r²SCAN missed 22 measured heats of solution by 0.13 eV on average and up to 0.5, 32 changes of volume by 0.6 Å³ and up to 3.8, with transition metals' the worst, and 18 bindings with a vacancy by 0.07 eV and up to 0.2, and all three heats at saturation were 0.3 to 0.7 eV too high."}, "notes": ["One atom of Ru took the place of one of In in a supercell of 48 atoms that repeats every 9.3 Å, and the atoms were relaxed in the fixed cell.", "No site between the atoms was calculated. Each relaxation kept its starting symmetry, so a lower form with less would have been missed. Zero-point motion and the entropy of vibrations are left out."], "structure": {"cell": {"a": 3.286, "c": 4.872}, "sites": [["In", "2a", 0, 0, 0]], "relaxed_in": "r²SCAN", "starting_structure": "a measured one from the Crystallography Open Database"}, "values": {"replaces": "In", "heat_of_solution_from_its_element_eV": 1.21, "heat_of_solution_at_saturation_eV": 2.19, "change_of_volume_Å3_per_solute_atom": -28.0, "strongest_binding_with_a_neighbouring_vacancy_eV": null}, "ground_state": {"method": "r²SCAN", "program": "dft", "energy_above_hull_meV_per_atom": 0, "magnetic_order": "none"}, "notes_on_the_results": {"notes": ["With a vacancy of In at 3.37 Å, a check fails. Of the 24 atoms over 5.7 Å away, it moves 23 by more than the 0.5 Å that is allowed. The largest such move is In's 1.70 Å, so the supercell may be too small for it, or the crystal unstable. With the atom put back, the supercell doesn't return to the crystal's state, but stays 0.85 eV above it. So any figure below for the binding energy is only as calculated, and doesn't count as a value.", "Its heat of solution is 1.21 eV, counted from hcp Ru (space group P6_3/mmc). At saturation the heat is 2.19 eV, with a chemical potential, counted from the element at 0 K, of −0.97 eV for Ru, in equilibrium with solid RuIn₃ from the Materials Project. The higher that is, the less dissolves.", "Relaxing moves the nearest atoms: 12 In by 0.17 to 0.32 Å inwards. By the cell's stress and the host's bulk modulus, each atom of Ru would shrink the crystal by 28.0 Å³, or 106% of a mean atom's volume. For the fixed cell's strain, 0.05 eV has been taken off its energy there. For so large a misfit, larger cells changed the heats by up to 0.2 eV in our tests. The Ru has next to no moment.", "Its binding energy with a vacancy of In at 3.37 Å is 1.20 eV, so they attract. There the Ru moves 0.59 Å away from the empty site. With other neighbours it is 0.46 eV for In at 3.29 Å. Each is counted from the solute and the vacancy in cells of their own, with every cell corrected for its strain."]}, "run_times": {"this_property": ["Choice of a supercell: 3 s on 16 vCPUs (Intel Xeon).", "r²SCAN single point, 3 runs (1 atom, 6,144 k-points): 31 to 36 s each on 4 vCPUs (AMD EPYC), summing to 1.7 min.", "r²SCAN single point, 9 runs: from 45 s to 3.5 min (both of those: 47 atoms, 128 k-points) on 16 vCPUs (AMD EPYC), summing to 15 min.", "r²SCAN relaxation in a fixed cell, 8 runs (18 k-points): from 26 s (47 atoms, 5 steps) to 4.5 min (47 atoms, 24 steps) on 16 vCPUs (AMD EPYC), summing to 13 min.", "Together these used 7.5 vCPU-hours.", "Its runs, timed or not, include those on the perfect crystal, but not any shared ones behind its elements' energies and its competing phases."]}}